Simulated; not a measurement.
{"formula": "FeRh4Al3", "space_group": "P4/mmm", "property": "magnetic moments under pressure", "method": {"name": "r²SCAN, from cells of slightly less and more volume with the shape and atoms relaxed, at 0 K", "program": "dft", "known_error": "In our tests of r²SCAN on three strongly magnetic metals, the net moment's fall with pressure was within 12% of the measured one in two of them, but three times too small in YFe₂, and in 29 crystals whose d ln m/d ln V was 1 or more, another meta-GGA found no magnetic order in half, and typically differed by a factor of two in the rest."}, "notes": ["The remaining notes are on the crystal's structure and ground state.", "r²SCAN puts the magnetic metals Cr, Fe and Co too low in energy beside many of their compounds, so one that has been made can seem unstable, most of all where that element is among its competing phases.", "r²SCAN can give a metal moments that are too large, or that the real one lacks, and can choose the wrong order."], "caution": "The crystal's structure or ground state is in some doubt; see the notes after the results.", "structure": {"cell": {"a": 4.216, "c": 5.965}, "sites": [["Fe", "1a", 0, 0, 0], ["Rh", "4i", 0, 0.5, 0.2506], ["Al", "1b", 0, 0, 0.5], ["Al", "1c", 0.5, 0.5, 0], ["Al", "1d", 0.5, 0.5, 0.5]], "relaxed_in": "r²SCAN", "starting_structure": "a calculated one from the Alexandria database"}, "values": {"log_moment_slope_with_log_volume": 0.42, "hydrostatic_bulk_modulus_GPa": 215}, "ground_state": {"method": "r²SCAN", "program": "dft", "energy_above_hull_meV_per_atom": 6, "magnetic_order": "antiferromagnetic"}, "notes_on_the_results": {"notes": ["With 2% less and more volume (steps of 0.02 in ln V), and the shape and atoms relaxed, in the same magnetic order, the pressure changes by +4.50 and −4.11 GPa, which is a bulk modulus of 215 GPa. Each 1% of volume changes a by 0.33% and c by 0.34%.", "The integral of the spin density's size, which is 0.63 μB per atom, changes by −0.84% when squeezed and by +0.85% when stretched, so d ln m/d ln V is 0.42.", "The remaining notes are on the crystal's structure and ground state.", "The crystal lies 6 meV per atom above another structure of this formula, one from our own calculations in space group Im-3m."]}, "run_times": {"this_property": ["r²SCAN relaxation in a fixed cell, 5 runs (16 atoms, 432 k-points, spin-polarised): from 18 s (2 steps) to 23 s (3 steps) on 16 vCPUs (AMD EPYC), summing to 1.7 min."]}}